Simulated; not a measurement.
{"formula": "YbMo6S8", "space_group": "R-3", "property": "magnetic ground state among collinear orders", "method": {"name": "r²SCAN", "program": "dft", "known_error": "On compounds of Ce, Yb and the actinides in our tests, it told rightly whether a magnet has a net moment or is an antiferromagnet in 29 of 41, and gave moments to 30 of 43 that have no magnetic order."}, "notes": ["The moments are spins alone, and a site's is that within a sphere whose radius is about 0.4 of its atom's shortest bond.", "The values with spin–orbit coupling rest on a further run, with no atom moved and the spins started along c. All the others leave it out.", "r²SCAN binds trivalent Yb too weakly, by about 0.6 eV for each Yb atom beyond its usual error, and divalent YbCl₂ by 0.4, in our tests against measurement. It also puts Yb's filled 4f levels too high, which narrows the gap of a compound of divalent Yb or closes it.", "r²SCAN can give a metal moments that are too large, or that the real one lacks, and can choose the wrong order."], "caution": "Some of these results are doubtful; see the notes after them.", "structure": {"cell": {"a": 9.172, "c": 11.337}, "sites": [["Yb", "3a", 0, 0, 0], ["Mo", "18f", 0.0173, 0.1746, 0.4022], ["S", "6c", 0, 0, 0.2387], ["S", "18f", 0.0014, 0.378, 0.251]], "relaxed_in": "r²SCAN", "starting_structure": "a measured one from the Crystallography Open Database"}, "values": {"magnetic_order": "ferromagnetic", "kind_of_order_is_decided_in_this_method": false, "net_moment_μB_per_formula_unit": 0.58, "magnetisation_T": 0.025, "site_moments_μB": {"Yb": 0.36}, "spin_polarisation_at_fermi_level_percent": -42, "with_spin_orbit": {"sizes_of_spin_moments_μB": {"Yb": 0.28}, "net_spin_moment_μB_per_formula_unit": 0.61}, "without_it_on_the_same_k_points": {"sizes_of_spin_moments_μB": {"Yb": 0.36}, "net_spin_moment_μB_per_formula_unit": 0.79}, "list_of_orders": [{"order": "parallel spins", "energy_meV_per_magnetic_atom": 0}, {"order": "spins opposed in 2/3 of the Yb–Yb pairs at 6.51 Å", "energy_meV_per_magnetic_atom": 1.4}, {"order": "spins opposed in all of the Yb–Yb pairs at 6.51 Å", "energy_meV_per_magnetic_atom": 1.7}, {"order": "spins opposed in 1/3 of the Yb–Yb pairs at 6.51 Å", "energy_meV_per_magnetic_atom": 2.2}]}, "measured": ["Measured: ordered moment 1.7 μB (Chevrel phase, for Yb, on Yb3+ ions only, about half of the Yb, Mössbauer spectroscopy)."], "ground_state": {"method": "r²SCAN", "program": "dft", "energy_above_hull_meV_per_atom": 0}, "notes_on_the_results": {"notes": ["By their coarse meshes of k-points, the list's energies can be several meV off.", "The polarisation is averaged over about 0.1 eV, and is negative since it favours the minority spin.", "The magnetic order is undecided, since the lowest states are too close to rank with confidence. One of them has opposed spins and no net moment, and the values are for another.", "This is the lowest state found from seven collinear starts. The list's distances and energies, per Yb, are from rougher runs with fewer k-points, on the structure relaxed from parallel spins. With the full k-points, and relaxed only where that promised a gain, the best other state lies 1.4 meV per Yb higher. The list leaves out the state without moments, which lies at +50.", "The ground state's Fermi level lies about 0.3 eV below a gap of about 1.2 eV, with 2 holes between them for every 15 atoms. It isn't a half-metal: the majority spin has a gap of 1.27 eV, but the Fermi level lies 0.30 eV below it.", "Its states at the Fermi level have no value with spin–orbit coupling, since the ground state and the further runs with it and without it don't all have the same net moment, which may or may not be the coupling's doing.", "With an open 4f shell on Yb, the crystal may really have a gap: in our tests r²SCAN left none in NaYbS₂, to which HSE06 gave 2.2 eV."]}}